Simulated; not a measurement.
{"formula": "Sr2Pd4AlGe3", "space_group": "P-4m2", "property": "Bader charges", "method": {"name": "r²SCAN, with Bader's analysis of the density", "program": "our DFT code", "known_error": "In our tests on over 100 crystals, our DFT code's and VASP's mean charges of an element differed by 0.01 e in the median, and by about 0.3 e at most, in perchlorates, where our DFT code's match a calculation with all the electrons."}, "notes": ["Sites are numbered by element in the order of the structure's list, and are given only where an element's atoms differ by 0.05 e or more.", "A Bader charge is not an oxidation state: in a salt it's usually smaller, and in an alloy it also counts how the atoms share the space.", "Our own script averages the atoms' charges, and gives any maximum of the density on a bond between two like atoms of a non-metal or metalloid to those atoms.", "Electrons between the atoms, as in an electride, count as an atom's unless the density has a maximum there."], "values": {"mean_charges_e": {"Sr": 1.4, "Pd": -1.0, "Al": 1.46, "Ge": -0.08}, "charges_of_unlike_sites_e": {"Pd1": -0.57, "Pd2": -0.57, "Pd3": -1.43, "Ge1": -0.14, "Ge2": -0.05}, "mean_basin_volumes_Å3": {"Sr": 18.1, "Pd": 23.2, "Al": 10.5, "Ge": 19.3}}, "structure": {"cell": {"a": 4.349, "c": 10.419}, "sites": [["Sr", "2g", 0, 0.5, 0.2481], ["Pd", "1a", 0, 0, 0], ["Pd", "1b", 0.5, 0.5, 0], ["Pd", "2g", 0, 0.5, 0.6292], ["Al", "1c", 0.5, 0.5, 0.5], ["Ge", "1d", 0, 0, 0.5], ["Ge", "2g", 0, 0.5, 0.8752]], "relaxed_in": "r²SCAN", "starting_structure": "a calculated one from the Alexandria database"}, "ground_state": {"method": "r²SCAN", "program": "our DFT code", "energy_above_hull_meV_per_atom": 52, "magnetic_order": "none"}, "run_times": {"this_property": ["Our DFT code, r²SCAN single point with Bader charges (10 atoms, 432 k-points): 31 s on 4 vCPUs (AMD EPYC)."]}}